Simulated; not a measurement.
{"formula": "La2CdIn", "space_group": "Fm-3m", "property": "relaxed structure and formation energy", "method": {"name": "r²SCAN", "program": "dft", "known_error": "On alloys and other crystals with few anions or none in our tests, it missed measured formation enthalpies by 0.05 eV per atom and volumes by 1.5% on average. Its competing phases and elements may have used any of our builds. Put on one zero, their energies agreed within 0.13 meV per atom in nine of ten, but about one magnetic run in fifty ended in another state."}, "notes": ["A learned potential took the relaxation's first steps, and DFT finished it. No distortion of lower symmetry was looked for, except any that an order of spins or orbitals brings, so the crystal may be unstable against one.", "The hull is built from a list of measured and predicted phases of these elements, in the same method. Most of those were relaxed by a learned potential and then loosely by DFT, which in a few left the potential's cell as it was.", "The states at the Fermi level are averaged over about 0.1 eV.", "The formation energy is relative to double hcp La, hcp Cd and tetragonal In.", "Our list of phases has no other structure of this formula, so none was compared.", "The relaxed crystal is itself among the listed phases, one from the Materials Project."], "caution": "Some of these results are doubtful; see the notes after them.", "values": {"formation_energy_eV_per_atom": -0.525, "energy_above_hull_meV_per_atom": 0, "cohesive_energy_eV_per_atom": 3.36, "band_gap_eV": 0.0, "states_at_fermi_level_per_eV_per_atom": 0.56, "unenhanced_sommerfeld_coefficient_mJ_per_K2_per_mol_of_atoms": 1.32, "density_g_per_cm3": 6.79, "volume_Å3_per_atom": 30.87, "magnetic_order": "ferromagnetic", "kind_of_order_is_decided_in_this_method": true, "net_moment_μB_per_formula_unit": 0.87, "dimensions_of_bonding": 3, "is_polar": false, "nearest_neighbours_Å": {"La–Cd": 3.42, "La–In": 3.42}, "neighbours": {"La": "4 Cd at 3.42 Å, 4 In at 3.42 Å and 6 La at 3.95 Å", "Cd": "8 La at 3.42 Å [cube]", "In": "8 La at 3.42 Å [cube]"}, "shortest_distances_of_other_pairs_Å": {"Cd–In": 3.95}, "lowest_mixture_of_other_formulas": [{"formula": "La5In3", "space_group": "I4/mcm", "share_of_atoms": 0.4, "formation_energy_eV_per_atom": -0.547, "structure_is_by_analogy": true}, {"formula": "LaCd", "space_group": "Pm-3m", "share_of_atoms": 0.3, "formation_energy_eV_per_atom": -0.374, "structure_is_from": "the Materials Project"}, {"formula": "LaCdIn", "space_group": "P6_3mc", "share_of_atoms": 0.3, "formation_energy_eV_per_atom": -0.626, "structure_is_by_analogy": true}], "energy_above_that_mixture_meV_per_atom": -6}, "structure": {"cell": {"a": 7.904}, "sites": [["La", "8c", 0.25, 0.25, 0.25], ["Cd", "4a", 0, 0, 0], ["In", "4b", 0.5, 0.5, 0.5]], "relaxed_in": "r²SCAN", "before_relaxation": {"source": "a calculated one from the Materials Project", "space_group": "Fm-3m", "cell": {"a": 7.9}, "sites": [["La", "8c", 0.25, 0.25, 0.25], ["Cd", "4a", 0, 0, 0], ["In", "4b", 0.5, 0.5, 0.5]]}}, "notes_on_the_results": {"notes": ["DFT often gives a metal weak moments that the real one lacks, so this one's may not be real."]}, "run_times": {"relaxation_and_ground_state": ["The learned potential PET-MAD, first guess at the structure, which DFT may not use (4 atoms): 10 s on 4 vCPUs (Intel Xeon).", "r²SCAN single point, 10 runs: from 2 s (4 atoms, 7×7×7 k-mesh, light settings) to 15 s (8 atoms, 256 k-points, spin-polarised, light settings) on 4 vCPUs (AMD EPYC), summing to 77 s.", "r²SCAN single point (16 atoms, 108 k-points, spin-polarised, light settings): 31 s on 16 vCPUs (Intel Xeon).", "r²SCAN relaxation, 2 runs (4 atoms, 4 steps): 8 s (7×7×7 k-mesh, spin-polarised) and 8 s (12×12×12 k-mesh) on 4 vCPUs (AMD EPYC).", "r²SCAN relaxation (4 atoms, 12×12×12 k-mesh, spin-polarised, 4 steps): 21 s on 16 vCPUs (Intel Xeon).", "r²SCAN single point with band energies (4 atoms, 12×12×12 k-mesh, bands at 72 k-points, spin-polarised): 15 s on 4 vCPUs (AMD EPYC).", "Together these used 22 vCPU-minutes."]}}